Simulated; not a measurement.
{"formula": "Ca2Au3Si", "space_group": "Pmm2", "property": "Bader charges", "method": {"name": "r²SCAN, with Bader's analysis of the density", "program": "our DFT code", "known_error": "In our tests on over 100 crystals, our DFT code's and VASP's mean charges of an element differed by 0.01 e in the median, and by about 0.3 e at most, in perchlorates, where our DFT code's match a calculation with all the electrons."}, "notes": ["Sites are numbered by element in the order of the structure's list, and are given only where an element's atoms differ by 0.05 e or more.", "A Bader charge is not an oxidation state: in a salt it's usually smaller, and in an alloy it also counts how the atoms share the space.", "Our own script averages the atoms' charges, and gives any maximum of the density on a bond between two like atoms of a non-metal or metalloid to those atoms.", "Electrons between the atoms, as in an electride, count as an atom's unless the density has a maximum there.", "The values leave out spin–orbit coupling.", "The remaining notes are on the crystal's structure and ground state.", "The crystal lies 33 meV per atom above another structure of this formula, one built by analogy with a form of Ca₂Au₃Zn, in space group Cm."], "values": {"mean_charges_e": {"Ca": 1.45, "Au": -0.99, "Si": 0.08}, "charges_of_unlike_sites_e": {"Au1": -0.86, "Au2": -1.12, "Au3": -1.01}, "mean_basin_volumes_Å3": {"Ca": 13.3, "Au": 27.9, "Si": 20.2}}, "structure": {"cell": {"a": 3.692, "b": 4.506, "c": 7.844}, "sites": [["Ca", "1a", 0, 0, 0], ["Ca", "1b", 0, 0.5, 0.4811], ["Au", "1c", 0.5, 0, 0.3309], ["Au", "1c", 0.5, 0, 0.6859], ["Au", "1d", 0.5, 0.5, 0.1255], ["Si", "1d", 0.5, 0.5, 0.8105]], "relaxed_in": "r²SCAN", "starting_structure": "a calculated one from the Alexandria database"}, "ground_state": {"method": "r²SCAN", "program": "our DFT code", "energy_above_hull_meV_per_atom": 33, "magnetic_order": "none"}, "run_times": {"this_property": ["Our DFT code, r²SCAN single point with Bader charges (6 atoms, 700 k-points): 36 s on 4 vCPUs (AMD EPYC)."]}}